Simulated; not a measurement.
{"formula": "TiOF", "space_group": "Pmmn", "property": "band gap", "method": {"name": "HSE06, without phonons or spin–orbit coupling", "program": "dft", "known_error": "In our tests on seven magnetic oxides of Ti or V, HSE06's gap was 0.9 to 2.2 eV wider than the measured one."}, "notes": ["Whether the gap is direct is judged in the zone of the magnetic cell, which is twice as large as the crystal's primitive cell and folds its bands.", "HSE06 can hold up moments and open a false gap in a compound that is really a metal, as many with one d electron or a mixed valence are.", "The remaining notes are on the crystal's structure and ground state.", "r²SCAN+U+rVV10 can choose the wrong magnetic order, or give one to a crystal that really has none.", "A U can give moments to a compound with one d electron that really has none, as it does the metal SrVO₃, and VO₂, whose ions really pair."], "structure": {"origin_choice": 2, "cell": {"a": 3.284, "b": 3.767, "c": 5.47}, "sites": [["Ti", "2a", 0.25, 0.25, 0.1796], ["O", "2b", 0.25, 0.75, 0.0773], ["F", "2b", 0.25, 0.75, 0.6008]], "relaxed_in": "r²SCAN+U+rVV10 (U = 1.4 eV on Ti)", "starting_structure": "a calculated one from the Open Quantum Materials Database"}, "values": {"band_gap_eV": 2.32, "gap_type": "indirect", "least_direct_gap_eV": 2.39, "sizes_of_the_largest_moments_within_atomic_spheres_μB": {"Ti": 0.71}}, "ground_state": {"method": "r²SCAN+U+rVV10", "program": "dft", "energy_above_hull_meV_per_atom": 21, "band_gap_eV": 1.23, "magnetic_order": "antiferromagnetic"}, "notes_on_the_results": {"notes": ["The remaining notes are on the crystal's structure and ground state.", "The crystal lies 21 meV per atom above another structure of this formula, one from our own calculations in space group Pmn2_1."]}, "run_times": {"this_property": ["HSE06 single point with band energies (12 atoms, 70 k-points, bands at 8 k-points, spin-polarised): 18 s on 16 vCPUs (AMD EPYC)."]}}